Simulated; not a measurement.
{"formula": "La3GaC", "space_group": "C2/m", "property": "relaxed structure and formation energy", "method": {"name": "r²SCAN", "program": "dft", "known_error": "On alloys and other crystals with few anions or none in our tests, it missed measured formation enthalpies by 0.05 eV per atom and volumes by 1.5% on average. Its competing phases and elements may have used any of our builds. Put on one zero, their energies agreed within 0.13 meV per atom in nine of ten, but about one magnetic run in fifty ended in another state."}, "notes": ["The hull is built from a list of measured and predicted phases of these elements, in the same method. Most of those were relaxed by a learned potential and then loosely by DFT, which in a few left the potential's cell as it was.", "The states at the Fermi level are averaged over about 0.1 eV.", "A label such as La1 counts that element's sites, in the structure's order."], "caution": "Some of these results are doubtful; see the notes after them.", "values": {"formation_energy_eV_per_atom": -0.361, "energy_above_hull_meV_per_atom": 57, "cohesive_energy_eV_per_atom": 4.81, "band_gap_eV": 0.0, "states_at_fermi_level_per_eV_per_atom": 0.54, "unenhanced_sommerfeld_coefficient_mJ_per_K2_per_mol_of_atoms": 1.27, "density_g_per_cm3": 6.08, "volume_Å3_per_atom": 27.24, "magnetic_order": "ferromagnetic", "kind_of_order_is_decided_in_this_method": false, "net_moment_μB_per_formula_unit": 0.51, "dimensions_of_bonding": 3, "is_polar": false, "nearest_neighbours_Å": {"La–C": 2.6, "Ga–Ga": 2.79}, "neighbours": {"La1": "1 C at 2.60 Å, 4 Ga (2 at 3.24 and 2 at 3.28 Å) and 6 La (2 at 3.71, 2 at 3.77 and 2 at 3.88 Å)", "La2": "2 C at 2.62 Å (96° apart), 3 Ga (2 at 3.27 and 1 at 3.43 Å) and 9 La at 3.57 to 3.88 Å", "La3": "3 C (1 at 2.60 and 2 at 2.66 Å), 9 La at 3.57 to 3.88 Å and 1 Ga at 3.87 Å", "Ga": "1 Ga at 2.79 Å and 7 La at 3.24 to 3.43 Å", "C": "6 La (2 at 2.60, 2 at 2.62 and 2 at 2.66 Å) [CLa₆ octahedron, angles 85 to 96°]"}, "lowest_mixture_of_other_formulas": [{"formula": "La5Ga3", "space_group": "P4/ncc", "share_of_atoms": 0.533, "formation_energy_eV_per_atom": -0.557, "structure_is_from": "the Materials Project"}, {"formula": "LaC", "space_group": "P-1", "share_of_atoms": 0.267, "formation_energy_eV_per_atom": -0.287, "structure_is_from": "Alexandria"}, {"formula": "La2C", "space_group": "R-3m", "share_of_atoms": 0.2, "formation_energy_eV_per_atom": -0.223, "structure_is_by_analogy": true}], "energy_above_that_mixture_meV_per_atom": 57}, "structure": {"cell": {"a": 15.379, "b": 3.882, "c": 9.132, "beta": 92.15}, "sites": [["La", "4i", 0.0507, 0, 0.2758], ["La", "4i", 0.2444, 0, 0.6757], ["La", "4i", 0.3502, 0, 0.0301], ["Ga", "4i", 0.4143, 0, 0.4436], ["C", "4i", 0.2002, 0, 0.153]], "relaxed_in": "r²SCAN", "before_relaxation": {"source": "a calculated one from the Alexandria database", "space_group": "C2/m", "cell": {"a": 15.623, "b": 3.82, "c": 8.969, "beta": 93.19}, "sites": [["La", "4i", 0.05, 0, 0.2683], ["La", "4i", 0.2485, 0, 0.6687], ["La", "4i", 0.3483, 0, 0.0375], ["Ga", "4i", 0.4148, 0, 0.4403], ["C", "4i", 0.1974, 0, 0.1538]]}}, "notes_on_the_results": {"notes": ["DFT reaches this structure both by itself and after a learned potential has taken the relaxation's first steps. No distortion of lower symmetry was looked for, except any that an order of spins or orbitals brings, so the crystal may be unstable against one.", "Through its 1 C, La1 shares corners with 5 La (La–C–La 91 to 180°). Through its 2 C, La2 shares an edge with 1 La, and corners with 8 La (La–C–La 89 to 177°). Through its 3 C, La3 shares edges with 3 La, and corners with 9 La (La–C–La 89 to 180°). That count leaves out Ga.", "The formation energy is relative to double hcp La, α-Ga and graphite.", "Another structure of this formula, one built by analogy in space group Pm-3m, lies 7 meV per atom above the crystal.", "The magnetic order is undecided, since the lowest states are too close to rank with confidence. DFT often gives a metal weak moments that the real one lacks, so this one's may not be real."]}, "run_times": {"relaxation_and_ground_state": ["The learned potential PET-MAD, first guess at the structure, which DFT may not use (10 atoms): 14 s on 4 vCPUs (AMD EPYC).", "r²SCAN single point, 3 runs (10 atoms): from 21 s (144 k-points, light settings) to 72 s (40 k-points, spin-polarised) on 4 vCPUs (Intel Xeon), summing to 2.4 min.", "r²SCAN single point, 10 runs: from 17 s (10 atoms, 144 k-points, spin-polarised, light settings) to 1.7 min (10 atoms, 400 k-points, spin-polarised) on 16 vCPUs (Intel Xeon), summing to 6.0 min.", "r²SCAN relaxation, 4 runs (10 atoms): from 24 s (150 k-points, 9 steps) to 4.2 min (150 k-points, spin-polarised, 7 steps) on 16 vCPUs (Intel Xeon), summing to 6.5 min.", "r²SCAN single point with band energies (10 atoms, 400 k-points, bands at 239 k-points, spin-polarised): 2.2 min on 16 vCPUs (Intel Xeon).", "Together these used 4.1 vCPU-hours."]}}